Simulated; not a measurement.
{"formula": "CrMn2", "space_group": "P6_3/mmc", "property": "Bader charges", "method": {"name": "r²SCAN, with Bader's analysis of the density", "program": "our DFT code", "known_error": "In our tests on over 100 crystals, our DFT code's and VASP's mean charges of an element differed by 0.01 e in the median, and by about 0.3 e at most, in perchlorates, where our DFT code's match a calculation with all the electrons."}, "notes": ["A Bader charge is not an oxidation state: in a salt it's usually smaller, and in an alloy it also counts how the atoms share the space.", "Our own script averages the atoms' charges, and gives any maximum of the density on a bond between two like atoms of a non-metal or metalloid to those atoms.", "Electrons between the atoms, as in an electride, count as an atom's unless the density has a maximum there.", "The remaining notes are on the crystal's structure and ground state.", "r²SCAN puts the magnetic metals Cr, Fe and Co too low in energy beside many of their compounds, so one that has been made can seem unstable, most of all where that element is among its competing phases.", "r²SCAN can give a metal moments that are too large, or that the real one lacks, and can choose the wrong order.", "r²SCAN's large moments on Cr or Mn made several metals' volumes over 5% too large in our tests."], "caution": "The crystal's structure or ground state is in some doubt; see the notes after the results.", "values": {"mean_charges_e": {"Cr": 0.41, "Mn": -0.21}, "mean_basin_volumes_Å3": {"Cr": 14.3, "Mn": 14.5}}, "structure": {"cell": {"a": 5.031, "c": 7.916}, "sites": [["Cr", "4f", "1/3", "2/3", 0.0668], ["Mn", "2a", 0, 0, 0], ["Mn", "6h", 0.8278, 0.6556, 0.25]], "relaxed_in": "r²SCAN", "starting_structure": "a calculated one from the Open Quantum Materials Database"}, "ground_state": {"method": "r²SCAN", "program": "our DFT code", "energy_above_hull_meV_per_atom": 193, "magnetic_order": "antiferromagnetic"}, "notes_on_the_results": {"notes": ["The remaining notes are on the crystal's structure and ground state.", "In its magnetic order, a distortion strains the crystal by up to 0.3% and shifts atoms by up to 0.05 Å, which is averaged out in the structure that is given."]}, "run_times": {"this_property": ["Our DFT code, r²SCAN single point with Bader charges (24 atoms, 240 k-points, spin-polarised): 49 s on 16 vCPUs (AMD EPYC)."]}}